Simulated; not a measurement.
{"formula": "Zr6GaSb2", "space_group": "P-62m", "property": "plasma frequency and Fermi velocity", "method": {"name": "r²SCAN", "program": "The DFT code and BoltzTraP2 26.3.1", "known_error": "In our tests on 28 metals, its plasma frequencies missed the measured ones by 13% in the median and were mostly too high, most of all in the magnets Fe and FeSn, at 1.7 and 2.6 times the measured."}, "notes": ["BoltzTraP2 interpolated the bands from 108 irreducible k-points. The sums over the Fermi surface are at 300 K, without spin–orbit coupling. The plasma frequency is Drude's, unscreened. All electrons are taken to have one mean free path λ, which isn't calculated. Correlations that make electrons heavier are left out."], "structure": {"cell": {"a": 7.634, "c": 3.93}, "sites": [["Zr", "3f", 0.4022, 0, 0], ["Zr", "3g", 0.7555, 0, 0.5], ["Ga", "1a", 0, 0, 0], ["Sb", "2d", "1/3", "2/3", 0.5]], "relaxed_in": "r²SCAN", "starting_structure": "a calculated one from the Alexandria database"}, "values": {"plasma_frequency_eV": 2.11, "rms_fermi_velocity_1e5_m_per_s": 3.67, "resistivity_times_mean_free_path_1e-16_ohm_m2": 41.7, "lowest_plasma_frequency_eV": 1.35, "highest_plasma_frequency_eV": 3.11, "resistivity_times_mean_free_path_along_best_axis_1e-16_ohm_m2": 19.7, "resistivity_times_mean_free_path_along_worst_axis_1e-16_ohm_m2": 94.6}, "ground_state": {"method": "r²SCAN", "program": "dft", "energy_above_hull_meV_per_atom": 0, "magnetic_order": "none"}, "notes_on_the_results": {"notes": ["The plasma frequency is 1.35 eV in the ab plane and 3.11 along c, with a root mean square of 2.11. On their own k-mesh, these sums have 0.28 states per eV and atom at the Fermi level.", "The resistivity times λ is 94.6 × 10⁻¹⁶ Ω m² in the ab plane and 19.7 along c, with a harmonic mean of 41.7."]}, "run_times": {"this_property": ["r²SCAN single point with band energies, 2 runs (9 atoms, 250 k-points): 23 s (bands at 49 k-points) and 34 s (bands at 108 k-points) on 4 vCPUs (AMD EPYC).", "r²SCAN single point with band energies (9 atoms, 250 k-points, bands at 320 k-points): 22 s on 16 vCPUs (AMD EPYC).", "BoltzTraP2, band interpolation and Boltzmann transport, 2 runs (9 atoms, 5 bands): 2 s (49 irreducible k-points) and 2 s (108 irreducible k-points) on 4 vCPUs (Intel Xeon).", "Together these used 9.9 vCPU-minutes."]}}